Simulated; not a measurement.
{"formula": "Zn3CoO4", "space_group": "Pmn2_1", "property": "altermagnetism and spin splitting", "method": {"name": "r²SCAN+U (U = 2.3 eV on Co)", "program": "dft", "known_error": "Its classing of a given order agreed with a second analysis for all 137 antiferromagnets in our tests, so it is as sure as the calculated order and structure."}, "notes": ["In the calculated order, spins are opposed in half of the Co–Co pairs at 4.56 Å and in all at 5.22 Å. The real crystal's pattern can be another.", "The remaining notes are on the crystal's structure and ground state.", "In our tests on oxides, the gap in r²SCAN with a U missed measured ones by 0.5 eV on average, and was about as often too wide as too narrow.", "r²SCAN+U can choose the wrong magnetic order, or give one to a crystal that really has none."], "values": {"is_altermagnet": false, "largest_spin_moment_within_a_sphere_μB": 2.5, "best_other_order_less_best_altermagnet_meV_per_magnetic_atom": -1.1}, "structure": {"cell": {"a": 6.484, "b": 5.616, "c": 5.215}, "sites": [["Zn", "2a", 0, 0.1677, 0], ["Zn", "4b", 0.2501, 0.3337, 0.4998], ["Co", "2a", 0, 0.8337, 0.4998], ["O", "2a", 0, 0.169, 0.3793], ["O", "2a", 0, 0.834, 0.8829], ["O", "4b", 0.2513, 0.6658, 0.379]], "relaxed_in": "r²SCAN+U (U = 2.3 eV on Co)", "starting_structure": "a calculated one from the Alexandria database"}, "ground_state": {"method": "r²SCAN+U", "program": "dft", "energy_above_hull_meV_per_atom": 5, "magnetic_order": "antiferromagnetic"}, "notes_on_the_results": {"notes": ["It isn't an altermagnet, since a translation takes one spin's atoms to the other's, which makes the two spins' bands the same at every k-point. Of the orders that were searched, the best altermagnet lies 1.1 meV per Co higher. That compares the best order of each sort on the structure and k-points of the search's rougher runs, and so leaves out what each gains by relaxing."]}}